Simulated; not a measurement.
{"formula": "Y3Ag3HfSe8", "space_group": "R-3m", "property": "band gap", "method": {"name": "HSE06, without phonons or spin–orbit coupling, but for the values that name the coupling", "program": "dft", "known_error": "In our tests on nine compounds of Cu with an early transition metal, HSE06 was usually too wide, by 0.3 eV on average, and in two such oxides of Ag it was within 0.25."}, "notes": ["The change that spin–orbit coupling makes to the gap is from HSE06 made self-consistent with it.", "Coordinates of k are in the reciprocal axes of the conventional cell."], "values": {"band_gap_eV": 2.07, "gap_type": "indirect, but nearly direct", "valence_top_at": "zone-boundary point k = (0, 0, 1.5)", "conduction_bottom_at": "Γ", "least_direct_gap_eV": 2.09, "least_direct_gap_at": "zone-boundary point k = (0, 0, 1.5)", "band_gap_with_spin_orbit_eV": 1.92, "gap_type_with_spin_orbit": "indirect", "least_direct_gap_with_spin_orbit_eV": 1.96}, "structure": {"cell": {"a": 8.133, "c": 19.52}, "sites": [["Ag", "9d", 0.5, 0, 0.5], ["Y", "9e", 0.5, 0, 0], ["Hf", "3a", 0, 0, 0], ["Se", "6c", 0, 0, 0.2508], ["Se", "18h", 0.1583, 0.8417, 0.0787]], "relaxed_in": "r²SCAN+rVV10", "starting_structure": "a calculated one from the Alexandria database"}, "ground_state": {"method": "r²SCAN+rVV10", "program": "dft", "energy_above_hull_meV_per_atom": 50, "band_gap_eV": 1.53, "band_gap_with_spin_orbit_eV": 1.4, "magnetic_order": "none"}, "run_times": {"this_property": ["HSE06 single point with band energies (15 atoms, 3×3×3 k-mesh, bands at 6 k-points): 51 s on 16 vCPUs (AMD EPYC).", "HSE06 single point (15 atoms, 2×2×2 k-mesh): 12 s on 16 vCPUs (AMD EPYC).", "HSE06+SOC single point (15 atoms, 2×2×2 k-mesh): 55 s on 16 vCPUs (AMD EPYC).", "Together these used 31 vCPU-minutes."]}}